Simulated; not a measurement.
{"formula": "ZrO2", "space_group": "Fm-3m", "property": "the optical frequencies, with the atoms that move in each", "method": {"name": "lattice dynamics at Γ, starting from the crystal as relaxed in HSE06", "program": "our DFT code", "run_in": "HSE06", "as_run": ["Our DFT code calculated the vibrations at Γ by perturbation theory in HSE06, for the relaxed crystal."], "in_general": "The harmonic frequencies at the zone centre of the primitive cell are calculated in the ground state's own method and magnetic order, for a metal or an insulator. They leave out the longitudinal shift, anharmonicity and the rest of the zone, so they can't show that a crystal is stable. Against 15 or more crystals' measurements, r²SCAN's and HSE06's highest frequency was typically 2 or 3% off, more if soft. Our DFT code gives the force constants, or VASP the forces on displaced atoms, from which our own scripts take them. The scripts impose the crystal's symmetry and the acoustic sum rule, and find the modes.", "caveats": ["Pure ZrO₂ is cubic only when very hot. Cubic crystals measured at room temperature usually hold Y or Ca, with O vacancies. This is the pure oxide."]}, "notes": ["Our DFT code calculated the vibrations at Γ by perturbation theory in HSE06, for the relaxed crystal."], "values": {"lowest_optical_vibration_at_Γ_in_cm⁻¹": 254, "highest_vibration_at_Γ_without_the_longitudinal_shift_in_cm⁻¹": 580}, "structure": {"cell": {"a": 5.07}, "sites": [["Zr", "4a", 0, 0, 0], ["O", "8c", 0.25, 0.25, 0.25]], "relaxed_in": "HSE06", "starting_structure": "a measured one from the Crystallography Open Database"}, "notes_on_the_results": {"notes": ["Optical vibrations at Γ in cm⁻¹, each with the element that has the largest share of its kinetic energy: 254 (×3, 74% O), 580 (×3, 100% O). In a polar crystal these are the transverse frequencies.", "Each element's frequency in cm⁻¹, if one of its atoms moved in every primitive cell, all in step, with the other atoms held, as a root mean square over sites and directions: Zr 129 and O 439. That leaves out the forces between an atom and its own copies, the nearest 3.6 Å away, so an atom that moved alone could be far faster. The root mean square of all the frequencies at Γ, with the three acoustic ones as zero, is 366 cm⁻¹."]}, "run_times": {"this_calculation": ["Our DFT code, HSE06 DFPT Γ-point phonons with their ground state (3 atoms, 7×7×7 k-mesh): 29 s on 16 vCPUs (AMD EPYC)."]}}